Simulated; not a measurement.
{"formula": "Cu3Ag", "space_group": "C2/c", "property": "optical response and colour of a metal", "method": {"name": "r²SCAN", "program": "dft", "known_error": "In our tests on 21 metals, its reflectance near 633 nm missed the measured one by 4 percentage points in the median, but by 19 to 28 in copper, TiN and AuAl₂, and in an earlier test by 38 in VN."}, "notes": ["The spectrum is that of independent particles, without local fields or spin–orbit coupling. The free electrons' damping isn't calculated, but taken as 0.1 eV. The transitions between bands are smeared by 0.1 eV, and their lifetimes, which would smooth peaks and dips, are left out.", "A reflectance is a flat surface's at normal incidence, and the colour is that of its mirror reflection in daylight. They and ε are means over polarisations. The film is free-standing and has that mean ε, and the sunlight is AM1.5G. The sphere is far smaller than the wavelength, and a value for a range is a mean over photon energy.", "r²SCAN puts the filled d bands of Cu and Ag too high, so any transitions from them begin too low, in a true metal by some tenths of an eV.", "The lowest plasmon is taken as the first energy at which ε₁ rises through zero with an ε₂ under 2, or under 5 if that zero is sharp."], "caution": "The crystal's structure or ground state is in some doubt; see the notes after the results.", "values": {"unscreened_plasma_energy_of_free_electrons_eV": 8.71, "least_unscreened_plasma_energy_over_polarisations_eV": 8.59, "polarisation_of_plasmon_and_onset": "none, as they are those of the mean ε", "lowest_plasmon_eV": null, "interband_onset_eV": null, "reflectance_percent": {"450 nm": 56, "550 nm": 67, "633 nm": 75, "650 nm": 78}, "permittivity_at_633_nm": {"ε1": -11, "ε2": 6.3}, "interband_ε2": {"0.5 eV": 14, "0.75 eV": 3.9, "1 eV": 1.8, "1.25 eV": 0.94, "1.5 eV": 0.58, "2 eV": 5.7, "3 eV": 6.1, "5 eV": 5.0}, "plasmonic_quality_−ε1/ε2_at_633_nm": 1.7, "colour_CIELAB": {"L*": 86, "a*": 2, "b*": 10, "C*": 10}, "sunlight_absorbed_by_an_opaque_piece_percent": 18, "daylight_through_a_10_nm_film_percent": 44, "width_of_hyperbolic_range_eV": 0.0, "absorption_of_a_small_sphere_in_water_um2_per_um3": {"400 to 700 nm": 31, "700 to 1350 nm": 0.83}, "mean_interband_ε2_from_800_to_2500_nm": 3.0}, "structure": {"cell": {"a": 5.268, "b": 10.553, "c": 4.584, "beta": 125.46}, "sites": [["Cu", "4e", 0, 0.0515, 0.25], ["Cu", "4e", 0, 0.5651, 0.25], ["Cu", "4e", 0, 0.816, 0.25], ["Ag", "4e", 0, 0.318, 0.25]], "relaxed_in": "r²SCAN", "starting_structure": "a calculated one from the Open Quantum Materials Database"}, "ground_state": {"method": "r²SCAN", "program": "dft", "energy_above_hull_meV_per_atom": 101, "magnetic_order": "none"}, "notes_on_the_results": {"notes": ["The free electrons' plasma energy is 8.71 eV (8.9 at 48° from c, 8.6 at 13° from a and 8.6 along b). The mean ε₁ first rises through zero at 8.74 eV, but with an ε₂ of 2.1 that is too damped to count as a plasmon. With such a loss a zero counts only if its width is under a fifth of its energy, and this one's width is 8.04 eV. The mean ε has no plasmon up to 21 eV.", "Up to 8 eV, the mean ε₂ of the transitions between bands has a local peak of 7.0 at 4.3 eV. It is already over 1 at 0.3 eV, the lowest energy that is looked at, so no onset is given. But it falls under 1 higher up. Counting only energies below 5 eV, it stays there longest from 1.23 eV, and that stretch ends at 1.68 eV.", "The absorption of a small sphere of it in water has no strong, clear peak between 0.5 and 5 eV, but rises to 102 μm² per μm³ by 5 eV. The sphere's plasmon needs ε₁ near −3.5 and a small ε₂.", "The remaining notes are on the crystal's structure and ground state.", "Another structure of this formula, one from OQMD in space group P4/nmm, lies 43 meV per atom below the crystal."]}, "run_times": {"this_property": ["r²SCAN single point with independent-particle optics (8 atoms, 512 k-points, 112 bands, k·p interpolation between the k-points): 3.5 min on 4 vCPUs (Intel Xeon)."]}}